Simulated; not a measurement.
{"material": "amorphous Si₀.₆Zn₀.₄O₁.₆ on 4H-SiC", "family": "amorphous insulators on GaN and silicon carbide", "design": {"channel": "4H-SiC", "host": "Si", "guest": "Zn", "share": 0.4, "nitrogen": 0}, "what": "one periodic stack of amorphous Si₀.₆Zn₀.₄O₁.₆ and 4H-SiC(0001), with two interfaces", "formula": "Zn18C120H24O84Si147", "method": "Quenched from the melt with the learned potential PET-MAD, and partly relaxed in r²SCAN with the channel's inner planes held. The barriers use this stack's line-up, HSE06 edges for the channel, and dielectric-dependent PBE0 edges for the vibrating glass. The channel is two mirrored halves, whose backs are capped with hydrogen and face each other across a gap.", "check_against_measurements": {"summary": "Barriers for holes were compared with 18 photoemission values from three groups, mostly of simple oxides on GaN. A change of insulator within one group's values was 0.63 eV off, against 1.03 eV for predicting no change, but among the metal oxides alone it was hardly better than predicting no change. Barriers for electrons failed the same check (1.6 eV off, no better than no change), and oxynitrides, the interface's own dipole and the other properties are unchecked.", "properties": {"barrier for holes": {"bar": "missed, with an error in a change of 0.63 eV, where 0.5 was allowed and predicting no change gives 1.03", "least_change_taken_as_resolved": "0.65 eV"}}, "failed": {"barrier for electrons": "an error in a change of 1.63 eV, against a bar of 0.50 and 1.60 for predicting no change"}}, "known_limit": "Against 12 measured cases on GaN and SiC, ten of this method's conduction edges were within about 0.8 eV, as often high as low. MgO's was about 3 eV too low, and that of an oxide of Al and Ti 1.5 eV too high. So a change in the barrier for electrons between insulators was no better than predicting none.", "caveats": ["By our own rule, a cell is partly crystallised if its cations' strongest Bragg peak is over half a perfect crystal's. Glassy ones have 0.15 to 0.4 of it, and some lie between.", "The hybrid's gaps of these glasses can miss those of real films by about 2 eV either way. Silica's is 9.9 eV against a measured 8.9 (Afanas'ev and Stesmans, 2000), and MgO's barriers on GaN are 2.3 eV for holes and 0.1 for electrons, against a measured 1.2 and 2.8 (Supardan and colleagues, 2019)."], "against_photoemission": "This very pair wasn't compared. In the check's SiO₂ on 4H-SiC, the insulator's conduction edge over the channel's valence edge is 0.13 eV above one group's measured value, and the barrier for holes is 0.88 eV above one group's measured value. This design may miss by another amount.", "quench_ps": 13.8, "partly_crystallised": false, "strongest_bragg_peak_of_the_cations": 0.16, "barriers_ev": {"electrons": 1.418, "holes": 2.46}, "r2scan_gap_at_one_k_point_ev": 2.956, "largest_force_left_ev_angstrom": 0.276, "structure_from_learned_potential": {"lattice_angstrom": [[9.228, 5.328, 0.0], [-9.228, 5.328, 0.0], [0.0, 0.0, 46.387]], "sites_fractional": [["Si", 0.9991, 0.4997, 0.5891], ["Si", 0.1687, 0.8341, 0.5916], ["Si", 0.0006, 0.0032, 0.592], ["Si", 0.1616, 0.3348, 0.589], ["Si", 0.3311, 0.6675, 0.5896], ["Si", 0.326, 0.1626, 0.5917], ["Si", 0.496, 0.5015, 0.5906], ["Si", 0.6601, 0.8303, 0.5914], ["Si", 0.4976, 0.9995, 0.5917], ["Si", 0.6581, 0.3305, 0.5915], ["Si", 0.8332, 0.6677, 0.5919], ["Si", 0.8297, 0.1687, 0.5892], ["C", 0.1649, 0.6664, 0.5769], ["C", 0.3324, 0.0015, 0.5774], ["C", 0.1641, 0.168, 0.5772], ["C", 0.3304, 0.5005, 0.5767], ["C", 0.4975, 0.8332, 0.5768], ["C", 0.4932, 0.3324, 0.5782], ["C", 0.6658, 0.6665, 0.5777], ["C", 0.8298, 0.9982, 0.579], ["C", 0.6628, 0.1672, 0.5772], ["C", 0.8297, 0.4985, 0.5784], ["C", 0.9998, 0.8351, 0.5784], ["C", 0.9964, 0.3334, 0.5752], ["Si", 0.1667, 0.6668, 0.5362], ["Si", 0.3332, 0.0004, 0.5368], ["Si", 0.1664, 0.1665, 0.5365], ["Si", 0.333, 0.5001, 0.5361], ["Si", 0.4996, 0.8334, 0.5364], ["Si", 0.4984, 0.3328, 0.5369], ["Si", 0.6668, 0.6668, 0.5368], ["Si", 0.8326, 0.9991, 0.537], ["Si", 0.6657, 0.1669, 0.5366], ["Si", 0.8324, 0.4996, 0.5369], ["Si", 0.0, 0.8339, 0.5372], ["Si", 0.9994, 0.3335, 0.5355], ["C", 0.1667, 0.5, 0.523], ["C", 0.3333, 0.8333, 0.523], ["C", 0.1667, 1.0, 0.523], ["C", 0.3333, 0.3333, 0.523], ["C", 0.5, 0.6667, 0.523], ["C", 0.5, 0.1667, 0.523], ["C", 0.6667, 0.5, 0.523], ["C", 0.8333, 0.8333, 0.523], ["C", 0.6667, 1.0, 0.523], ["C", 0.8333, 0.3333, 0.523], ["C", 0.0, 0.6667, 0.523], ["C", 0.0, 0.1667, 0.523], ["Si", 0.1667, 0.5, 0.4822], ["Si", 0.3333, 0.8333, 0.4822], ["Si", 0.1667, 1.0, 0.4822], ["Si", 0.3333, 0.3333, 0.4822], ["Si", 0.5, 0.6667, 0.4822], ["Si", 0.5, 0.1667, 0.4822], ["Si", 0.6667, 0.5, 0.4822], ["Si", 0.8333, 0.8333, 0.4822], ["Si", 0.6667, 1.0, 0.4822], ["Si", 0.8333, 0.3333, 0.4822], ["Si", 0.0, 0.6667, 0.4822], ["Si", 0.0, 0.1667, 0.4822], ["C", 0.1667, 0.6667, 0.4686], ["C", 0.3333, 0.0, 0.4686], ["C", 0.1667, 0.1667, 0.4686], ["C", 0.3333, 0.5, 0.4686], ["C", 0.5, 0.8333, 0.4686], ["C", 0.5, 0.3333, 0.4686], ["C", 0.6667, 0.6667, 0.4686], ["C", 0.8333, 0.0, 0.4686], ["C", 0.6667, 0.1667, 0.4686], ["C", 0.8333, 0.5, 0.4686], ["C", 0.0, 0.8333, 0.4686], ["C", 0.0, 0.3333, 0.4686], ["Si", 0.1667, 0.6667, 0.4279], ["Si", 0.3333, 0.0, 0.4279], ["Si", 0.1667, 0.1667, 0.4279], ["Si", 0.3333, 0.5, 0.4279], ["Si", 0.5, 0.8333, 0.4279], ["Si", 0.5, 0.3333, 0.4279], ["Si", 0.6667, 0.6667, 0.4279], ["Si", 0.8333, 0.0, 0.4279], ["Si", 0.6667, 0.1667, 0.4279], ["Si", 0.8333, 0.5, 0.4279], ["Si", 0.0, 0.8333, 0.4279], ["Si", 0.0, 0.3333, 0.4279], ["C", 1.0, 0.5, 0.4145], ["C", 0.1667, 0.8333, 0.4145], ["C", 0.0, 0.0, 0.4145], ["C", 0.1667, 0.3333, 0.4145], ["C", 0.3333, 0.6667, 0.4145], ["C", 0.3333, 0.1667, 0.4145], ["C", 0.5, 0.5, 0.4145], ["C", 0.6667, 0.8333, 0.4145], ["C", 0.5, 1.0, 0.4145], ["C", 0.6667, 0.3333, 0.4145], ["C", 0.8333, 0.6667, 0.4145], ["C", 0.8333, 0.1667, 0.4145], ["Si", 1.0, 0.5, 0.3737], ["Si", 0.1667, 0.8333, 0.3737], ["Si", 0.0, 0.0, 0.3737], ["Si", 0.1667, 0.3333, 0.3737], ["Si", 0.3333, 0.6667, 0.3737], ["Si", 0.3333, 0.1667, 0.3737], ["Si", 0.5, 0.5, 0.3737], ["Si", 0.6667, 0.8333, 0.3737], ["Si", 0.5, 1.0, 0.3737], ["Si", 0.6667, 0.3333, 0.3737], ["Si", 0.8333, 0.6667, 0.3737], ["Si", 0.8333, 0.1667, 0.3737], ["C", 0.1667, 0.6667, 0.3601], ["C", 0.3333, 0.0, 0.3601], ["C", 0.1667, 0.1667, 0.3601], ["C", 0.3333, 0.5, 0.3601], ["C", 0.5, 0.8333, 0.3601], ["C", 0.5, 0.3333, 0.3601], ["C", 0.6667, 0.6667, 0.3601], ["C", 0.8333, 0.0, 0.3601], ["C", 0.6667, 0.1667, 0.3601], ["C", 0.8333, 0.5, 0.3601], ["C", 0.0, 0.8333, 0.3601], ["C", 0.0, 0.3333, 0.3601], ["H", 0.1667, 0.6667, 0.337], ["H", 0.3333, 0.0, 0.337], ["H", 0.1667, 0.1667, 0.337], ["H", 0.3333, 0.5, 0.337], ["H", 0.5, 0.8333, 0.337], ["H", 0.5, 0.3333, 0.337], ["H", 0.6667, 0.6667, 0.337], ["H", 0.8333, 0.0, 0.337], ["H", 0.6667, 0.1667, 0.337], ["H", 0.8333, 0.5, 0.337], ["H", 0.0, 0.8333, 0.337], ["H", 0.0, 0.3333, 0.337], ["Si", 0.0045, 0.5049, 0.0013], ["Si", 0.1703, 0.8349, 0.0007], ["Si", 0.0047, 0.0058, 0.0006], ["Si", 0.1695, 0.3335, 0.0002], ["Si", 0.3332, 0.6689, 0.0022], ["Si", 0.334, 0.1694, 0.001], ["Si", 0.4997, 0.5042, 0.998], ["Si", 0.6642, 0.837, 0.9992], ["Si", 0.507, 0.0048, 0.9998], ["Si", 0.6685, 0.3404, 0.0003], ["Si", 0.8406, 0.6774, 0.9994], ["Si", 0.8384, 0.1778, 0.9985], ["C", 0.1679, 0.6697, 0.0156], ["C", 0.338, 0.0032, 0.0127], ["C", 0.1687, 0.1694, 0.0153], ["C", 0.3352, 0.5018, 0.0133], ["C", 0.5008, 0.8363, 0.0142], ["C", 0.5008, 0.3385, 0.0129], ["C", 0.6683, 0.6704, 0.0118], ["C", 0.8341, 0.005, 0.0117], ["C", 0.6707, 0.1733, 0.0132], ["C", 0.8367, 0.5066, 0.0129], ["C", 0.0052, 0.8394, 0.0138], ["C", 0.0042, 0.3375, 0.0134], ["Si", 0.1667, 0.6671, 0.0552], ["Si", 0.3342, 0.0003, 0.0541], ["Si", 0.1669, 0.1671, 0.055], ["Si", 0.3337, 0.4998, 0.0542], ["Si", 0.5002, 0.834, 0.0546], ["Si", 0.4999, 0.3346, 0.054], ["Si", 0.6666, 0.6671, 0.0536], ["Si", 0.8332, 0.0011, 0.0536], ["Si", 0.6675, 0.1678, 0.0541], ["Si", 0.8339, 0.5014, 0.0541], ["Si", 0.001, 0.8343, 0.0544], ["Si", 0.0007, 0.3337, 0.0542], ["C", 0.1667, 0.5, 0.0677], ["C", 0.3333, 0.8333, 0.0677], ["C", 0.1667, 1.0, 0.0677], ["C", 0.3333, 0.3333, 0.0677], ["C", 0.5, 0.6667, 0.0677], ["C", 0.5, 0.1667, 0.0677], ["C", 0.6667, 0.5, 0.0677], ["C", 0.8333, 0.8333, 0.0677], ["C", 0.6667, 1.0, 0.0677], ["C", 0.8333, 0.3333, 0.0677], ["C", 0.0, 0.6667, 0.0677], ["C", 0.0, 0.1667, 0.0677], ["Si", 0.1667, 0.5, 0.1086], ["Si", 0.3333, 0.8333, 0.1086], ["Si", 0.1667, 1.0, 0.1086], ["Si", 0.3333, 0.3333, 0.1086], ["Si", 0.5, 0.6667, 0.1086], ["Si", 0.5, 0.1667, 0.1086], ["Si", 0.6667, 0.5, 0.1086], ["Si", 0.8333, 0.8333, 0.1086], ["Si", 0.6667, 1.0, 0.1086], ["Si", 0.8333, 0.3333, 0.1086], ["Si", 0.0, 0.6667, 0.1086], ["Si", 0.0, 0.1667, 0.1086], ["C", 0.1667, 0.6667, 0.1222], ["C", 0.3333, 0.0, 0.1222], ["C", 0.1667, 0.1667, 0.1222], ["C", 0.3333, 0.5, 0.1222], ["C", 0.5, 0.8333, 0.1222], ["C", 0.5, 0.3333, 0.1222], ["C", 0.6667, 0.6667, 0.1222], ["C", 0.8333, 0.0, 0.1222], ["C", 0.6667, 0.1667, 0.1222], ["C", 0.8333, 0.5, 0.1222], ["C", 0.0, 0.8333, 0.1222], ["C", 0.0, 0.3333, 0.1222], ["Si", 0.1667, 0.6667, 0.1628], ["Si", 0.3333, 0.0, 0.1628], ["Si", 0.1667, 0.1667, 0.1628], ["Si", 0.3333, 0.5, 0.1628], ["Si", 0.5, 0.8333, 0.1628], ["Si", 0.5, 0.3333, 0.1628], ["Si", 0.6667, 0.6667, 0.1628], ["Si", 0.8333, 0.0, 0.1628], ["Si", 0.6667, 0.1667, 0.1628], ["Si", 0.8333, 0.5, 0.1628], ["Si", 0.0, 0.8333, 0.1628], ["Si", 0.0, 0.3333, 0.1628], ["C", 1.0, 0.5, 0.1763], ["C", 0.1667, 0.8333, 0.1763], ["C", 0.0, 0.0, 0.1763], ["C", 0.1667, 0.3333, 0.1763], ["C", 0.3333, 0.6667, 0.1763], ["C", 0.3333, 0.1667, 0.1763], ["C", 0.5, 0.5, 0.1763], ["C", 0.6667, 0.8333, 0.1763], ["C", 0.5, 1.0, 0.1763], ["C", 0.6667, 0.3333, 0.1763], ["C", 0.8333, 0.6667, 0.1763], ["C", 0.8333, 0.1667, 0.1763], ["Si", 1.0, 0.5, 0.2171], ["Si", 0.1667, 0.8333, 0.2171], ["Si", 0.0, 0.0, 0.2171], ["Si", 0.1667, 0.3333, 0.2171], ["Si", 0.3333, 0.6667, 0.2171], ["Si", 0.3333, 0.1667, 0.2171], ["Si", 0.5, 0.5, 0.2171], ["Si", 0.6667, 0.8333, 0.2171], ["Si", 0.5, 1.0, 0.2171], ["Si", 0.6667, 0.3333, 0.2171], ["Si", 0.8333, 0.6667, 0.2171], ["Si", 0.8333, 0.1667, 0.2171], ["C", 0.1667, 0.6667, 0.2307], ["C", 0.3333, 0.0, 0.2307], ["C", 0.1667, 0.1667, 0.2307], ["C", 0.3333, 0.5, 0.2307], ["C", 0.5, 0.8333, 0.2307], ["C", 0.5, 0.3333, 0.2307], ["C", 0.6667, 0.6667, 0.2307], ["C", 0.8333, 0.0, 0.2307], ["C", 0.6667, 0.1667, 0.2307], ["C", 0.8333, 0.5, 0.2307], ["C", 0.0, 0.8333, 0.2307], ["C", 0.0, 0.3333, 0.2307], ["H", 0.1667, 0.6667, 0.2538], ["H", 0.3333, 0.0, 0.2538], ["H", 0.1667, 0.1667, 0.2538], ["H", 0.3333, 0.5, 0.2538], ["H", 0.5, 0.8333, 0.2538], ["H", 0.5, 0.3333, 0.2538], ["H", 0.6667, 0.6667, 0.2538], ["H", 0.8333, 0.0, 0.2538], ["H", 0.6667, 0.1667, 0.2538], ["H", 0.8333, 0.5, 0.2538], ["H", 0.0, 0.8333, 0.2538], ["H", 0.0, 0.3333, 0.2538], ["O", 0.2777, 0.8448, 0.6828], ["O", 0.627, 0.7869, 0.8723], ["O", 0.4689, 0.6488, 0.6744], ["O", 0.3135, 0.6645, 0.9671], ["Si", 0.3181, 0.8012, 0.9016], ["O", 0.6304, 0.3226, 0.6261], ["O", 0.1758, 0.1536, 0.9182], ["O", 0.627, 0.7472, 0.7364], ["O", 0.7615, 0.4779, 0.6694], ["O", 0.0808, 0.081, 0.8087], ["O", 0.7178, 0.2603, 0.9183], ["Zn", 0.9728, 0.03, 0.7745], ["Si", 0.1476, 0.4919, 0.7915], ["O", 0.6833, 0.6711, 0.9232], ["Si", 0.1408, 0.4302, 0.7251], ["O", 0.1851, 0.2298, 0.6699], ["Si", 0.6886, 0.3818, 0.9314], ["Zn", 0.8007, 0.7569, 0.8738], ["O", 0.009, 0.6938, 0.6715], ["Si", 0.1729, 0.1652, 0.9521], ["O", 0.9593, 0.6551, 0.8192], ["Si", 0.4882, 0.6643, 0.6402], ["O", 0.5007, 0.2105, 0.8228], ["O", 0.3433, 0.3028, 0.843], ["Si", 0.8427, 0.6925, 0.9304], ["O", 0.1739, 0.5568, 0.7018], ["O", 0.1741, 0.4029, 0.8653], ["O", 0.807, 0.0635, 0.761], ["O", 0.7383, 0.5492, 0.8552], ["O", 0.4441, 0.8761, 0.7352], ["O", 0.6517, 0.5621, 0.7744], ["O", 0.4875, 0.5215, 0.626], ["O", 0.0198, 0.0245, 0.6273], ["O", 0.9828, 0.3628, 0.7982], ["O", 0.0271, 0.0245, 0.9655], ["O", 0.0257, 0.5223, 0.9659], ["O", 0.8952, 0.5822, 0.7549], ["Si", 0.5901, 0.9268, 0.943], ["Zn", 0.0572, 0.4777, 0.8875], ["O", 0.3453, 0.7176, 0.875], ["O", 0.0656, 0.8183, 0.722], ["Zn", 0.7725, 0.1834, 0.6798], ["O", 0.1235, 0.8216, 0.7753], ["O", 0.6344, 0.7971, 0.7902], ["Si", 0.4607, 0.6604, 0.8774], ["O", 0.7124, 0.1472, 0.8131], ["O", 0.9722, 0.2955, 0.727], ["O", 0.509, 0.9983, 0.6258], ["Zn", 0.6496, 0.8061, 0.8301], ["Zn", 0.3553, 0.429, 0.6812], ["O", 0.1404, 0.339, 0.6242], ["O", 0.1719, 0.3098, 0.965], ["O", 0.4887, 0.5087, 0.9625], ["O", 0.5951, 0.186, 0.6755], ["Zn", 0.2812, 0.102, 0.8274], ["Si", 0.827, 0.2026, 0.9285], ["Si", 0.1284, 0.7629, 0.8089], ["Si", 0.8413, 0.6483, 0.6617], ["Si", 0.6122, 0.3364, 0.6606], ["Si", 0.2896, 0.4204, 0.8403], ["Si", 0.1611, 0.101, 0.6489], ["O", 0.6313, 0.806, 0.6268], ["O", 0.29, 0.93, 0.8968], ["O", 0.6569, 0.4036, 0.7295], ["Si", 0.9952, 0.3325, 0.6383], ["O", 0.9737, 0.2903, 0.9098], ["O", 0.3156, 0.1667, 0.9659], ["O", 0.8502, 0.2089, 0.9638], ["Si", 0.9876, 0.7552, 0.753], ["O", 0.8526, 0.3798, 0.8437], ["O", 0.8356, 0.6654, 0.6268], ["O", 0.5307, 0.0078, 0.9648], ["O", 0.4417, 0.5718, 0.8473], ["Si", 0.5975, 0.1884, 0.7986], ["Si", 0.1229, 0.8399, 0.6891], ["Si", 0.7211, 0.4675, 0.7599], ["O", 0.8493, 0.1956, 0.6242], ["O", 0.341, 0.6638, 0.6261], ["Si", 0.9839, 0.0471, 0.8378], ["O", 0.3165, 0.1037, 0.7247], ["Zn", 0.6999, 0.8183, 0.6995], ["O", 0.479, 0.343, 0.6752], ["O", 0.9408, 0.8135, 0.907], ["O", 0.1756, 0.5057, 0.7574], ["O", 0.8622, 0.7104, 0.965], ["Zn", 0.4888, 0.2635, 0.7149], ["O", 0.1361, 0.9802, 0.6734], ["O", 0.0847, 0.0702, 0.8658], ["O", 0.1836, 0.828, 0.6257], ["O", 0.1899, 0.65, 0.8047], ["O", 0.8535, 0.8807, 0.8388], ["O", 0.6416, 0.838, 0.9642], ["Zn", 0.1857, 0.1658, 0.7111], ["O", 0.7775, 0.0369, 0.7033], ["Zn", 0.1377, 0.9684, 0.8958], ["O", 0.3032, 0.1461, 0.6275], ["Zn", 0.356, 0.984, 0.7477], ["O", 0.831, 0.5368, 0.9243], ["Si", 0.8732, 0.2658, 0.8236], ["O", 0.9271, 0.1657, 0.8403], ["O", 0.0087, 0.6101, 0.8728], ["Si", 0.8898, 0.1198, 0.7302], ["Zn", 0.5564, 0.3905, 0.8424], ["O", 0.7967, 0.7482, 0.6782], ["O", 0.0128, 0.0722, 0.7332], ["O", 0.7313, 0.0292, 0.9233], ["O", 0.6675, 0.354, 0.9657], ["Si", 0.1712, 0.6637, 0.9538], ["Si", 0.8923, 0.5505, 0.8476], ["O", 0.5036, 0.0558, 0.7774], ["Zn", 0.1031, 0.2323, 0.8897], ["O", 0.8757, 0.8134, 0.7637], ["Si", 0.5276, 0.5265, 0.9282], ["O", 0.2472, 0.4376, 0.8078], ["O", 0.1809, 0.6609, 0.9193], ["Zn", 0.5961, 0.9341, 0.7626], ["O", 0.1715, 0.8097, 0.9654], ["O", 0.46, 0.8369, 0.9212], ["O", 0.9646, 0.3234, 0.6712], ["O", 0.2575, 0.3764, 0.719], ["O", 0.6978, 0.3472, 0.7838], ["O", 0.0127, 0.4892, 0.6252], ["Si", 0.69, 0.7251, 0.7657], ["O", 0.4261, 0.552, 0.9056], ["Zn", 0.3393, 0.7253, 0.7117], ["Zn", 0.1629, 0.6698, 0.6494], ["Zn", 0.4197, 0.0015, 0.6594], ["O", 0.548, 0.3887, 0.9192], ["O", 0.2195, 0.9022, 0.828]]}, "structure_after_r2scan": {"lattice_angstrom": [[9.228, 5.328, 0.0], [-9.228, 5.328, 0.0], [0.0, 0.0, 46.387]], "sites_fractional": [["Si", 0.9979, 0.4963, 0.589], ["Si", 0.1669, 0.8328, 0.5907], ["Si", 0.0009, 0.0002, 0.5924], ["Si", 0.1602, 0.332, 0.5897], ["Si", 0.3312, 0.6652, 0.5887], ["Si", 0.3264, 0.1606, 0.5915], ["Si", 0.4953, 0.4981, 0.5901], ["Si", 0.6593, 0.8276, 0.5915], ["Si", 0.4969, 0.9967, 0.5912], ["Si", 0.6585, 0.3288, 0.5907], ["Si", 0.8332, 0.6653, 0.5916], ["Si", 0.8294, 0.167, 0.5899], ["C", 0.1641, 0.6641, 0.5768], ["C", 0.3321, 0.9997, 0.577], ["C", 0.1636, 0.1661, 0.5775], ["C", 0.3292, 0.4973, 0.5766], ["C", 0.4977, 0.8311, 0.5765], ["C", 0.4931, 0.3303, 0.5779], ["C", 0.6657, 0.6644, 0.5777], ["C", 0.8297, 0.9965, 0.5796], ["C", 0.6629, 0.1652, 0.5772], ["C", 0.8297, 0.4969, 0.5781], ["C", 0.9981, 0.833, 0.578], ["C", 0.996, 0.3309, 0.5753], ["Si", 0.1665, 0.6663, 0.5362], ["Si", 0.3333, 0.0003, 0.5367], ["Si", 0.1662, 0.1663, 0.5367], ["Si", 0.3325, 0.4992, 0.5361], ["Si", 0.4998, 0.8331, 0.5363], ["Si", 0.4982, 0.3324, 0.5368], ["Si", 0.6668, 0.6665, 0.5368], ["Si", 0.8326, 0.9987, 0.5373], ["Si", 0.6659, 0.1665, 0.5366], ["Si", 0.8325, 0.4992, 0.5368], ["Si", 0.9996, 0.8337, 0.5371], ["Si", 0.9993, 0.3329, 0.5356], ["C", 0.1667, 0.5, 0.523], ["C", 0.3333, 0.8333, 0.523], ["C", 0.1667, 1.0, 0.523], ["C", 0.3333, 0.3333, 0.523], ["C", 0.5, 0.6667, 0.523], ["C", 0.5, 0.1667, 0.523], ["C", 0.6667, 0.5, 0.523], ["C", 0.8333, 0.8333, 0.523], ["C", 0.6667, 1.0, 0.523], ["C", 0.8333, 0.3333, 0.523], ["C", 0.0, 0.6667, 0.523], ["C", 0.0, 0.1667, 0.523], ["Si", 0.1667, 0.5, 0.4822], ["Si", 0.3333, 0.8333, 0.4822], ["Si", 0.1667, 1.0, 0.4822], ["Si", 0.3333, 0.3333, 0.4822], ["Si", 0.5, 0.6667, 0.4822], ["Si", 0.5, 0.1667, 0.4822], ["Si", 0.6667, 0.5, 0.4822], ["Si", 0.8333, 0.8333, 0.4822], ["Si", 0.6667, 1.0, 0.4822], ["Si", 0.8333, 0.3333, 0.4822], ["Si", 0.0, 0.6667, 0.4822], ["Si", 0.0, 0.1667, 0.4822], ["C", 0.1667, 0.6667, 0.4686], ["C", 0.3333, 0.0, 0.4686], ["C", 0.1667, 0.1667, 0.4686], ["C", 0.3333, 0.5, 0.4686], ["C", 0.5, 0.8333, 0.4686], ["C", 0.5, 0.3333, 0.4686], ["C", 0.6667, 0.6667, 0.4686], ["C", 0.8333, 0.0, 0.4686], ["C", 0.6667, 0.1667, 0.4686], ["C", 0.8333, 0.5, 0.4686], ["C", 0.0, 0.8333, 0.4686], ["C", 0.0, 0.3333, 0.4686], ["Si", 0.1667, 0.6667, 0.4279], ["Si", 0.3333, 0.0, 0.4279], ["Si", 0.1667, 0.1667, 0.4279], ["Si", 0.3333, 0.5, 0.4279], ["Si", 0.5, 0.8333, 0.4279], ["Si", 0.5, 0.3333, 0.4279], ["Si", 0.6667, 0.6667, 0.4279], ["Si", 0.8333, 0.0, 0.4279], ["Si", 0.6667, 0.1667, 0.4279], ["Si", 0.8333, 0.5, 0.4279], ["Si", 0.0, 0.8333, 0.4279], ["Si", 0.0, 0.3333, 0.4279], ["C", 1.0, 0.5, 0.4145], ["C", 0.1667, 0.8333, 0.4145], ["C", 0.0, 0.0, 0.4145], ["C", 0.1667, 0.3333, 0.4145], ["C", 0.3333, 0.6667, 0.4145], ["C", 0.3333, 0.1667, 0.4145], ["C", 0.5, 0.5, 0.4145], ["C", 0.6667, 0.8333, 0.4145], ["C", 0.5, 1.0, 0.4145], ["C", 0.6667, 0.3333, 0.4145], ["C", 0.8333, 0.6667, 0.4145], ["C", 0.8333, 0.1667, 0.4145], ["Si", 1.0, 0.5, 0.3737], ["Si", 0.1667, 0.8333, 0.3737], ["Si", 0.0, 0.0, 0.3737], ["Si", 0.1667, 0.3333, 0.3737], ["Si", 0.3333, 0.6667, 0.3737], ["Si", 0.3333, 0.1667, 0.3737], ["Si", 0.5, 0.5, 0.3737], ["Si", 0.6667, 0.8333, 0.3737], ["Si", 0.5, 1.0, 0.3737], ["Si", 0.6667, 0.3333, 0.3737], ["Si", 0.8333, 0.6667, 0.3737], ["Si", 0.8333, 0.1667, 0.3737], ["C", 0.1667, 0.6667, 0.3601], ["C", 0.3333, 0.0, 0.3601], ["C", 0.1667, 0.1667, 0.3601], ["C", 0.3333, 0.5, 0.3601], ["C", 0.5, 0.8333, 0.3601], ["C", 0.5, 0.3333, 0.3601], ["C", 0.6667, 0.6667, 0.3601], ["C", 0.8333, 0.0, 0.3601], ["C", 0.6667, 0.1667, 0.3601], ["C", 0.8333, 0.5, 0.3601], ["C", 0.0, 0.8333, 0.3601], ["C", 0.0, 0.3333, 0.3601], ["H", 0.1667, 0.6667, 0.337], ["H", 0.3333, 0.0, 0.337], ["H", 0.1667, 0.1667, 0.337], ["H", 0.3333, 0.5, 0.337], ["H", 0.5, 0.8333, 0.337], ["H", 0.5, 0.3333, 0.337], ["H", 0.6667, 0.6667, 0.337], ["H", 0.8333, 0.0, 0.337], ["H", 0.6667, 0.1667, 0.337], ["H", 0.8333, 0.5, 0.337], ["H", 0.0, 0.8333, 0.337], ["H", 0.0, 0.3333, 0.337], ["Si", 0.0043, 0.5017, 0.0011], ["Si", 0.1699, 0.8317, 0.0003], ["Si", 0.0041, 0.0022, 0.0008], ["Si", 0.1694, 0.3303, 1.0], ["Si", 0.3333, 0.666, 0.0021], ["Si", 0.3345, 0.1663, 0.0011], ["Si", 0.5003, 0.5007, 0.9985], ["Si", 0.6642, 0.8329, 0.9996], ["Si", 0.5068, 0.0009, 0.9996], ["Si", 0.6682, 0.336, 0.0005], ["Si", 0.8399, 0.6729, 0.0002], ["Si", 0.8379, 0.1739, 0.9987], ["C", 0.1679, 0.6672, 0.0155], ["C", 0.3379, 1.0, 0.0125], ["C", 0.1688, 0.1667, 0.0152], ["C", 0.3351, 0.4991, 0.0131], ["C", 0.5007, 0.8333, 0.0143], ["C", 0.5012, 0.3353, 0.0132], ["C", 0.6684, 0.6674, 0.0122], ["C", 0.8339, 0.0018, 0.0118], ["C", 0.6701, 0.1697, 0.0132], ["C", 0.8364, 0.5028, 0.013], ["C", 0.0051, 0.8364, 0.0138], ["C", 0.0042, 0.3347, 0.0132], ["Si", 0.1666, 0.6667, 0.0551], ["Si", 0.3341, 0.9996, 0.0539], ["Si", 0.1669, 0.1667, 0.0549], ["Si", 0.3335, 0.4992, 0.0541], ["Si", 0.5, 0.8334, 0.0545], ["Si", 0.4999, 0.334, 0.0541], ["Si", 0.6665, 0.6665, 0.0537], ["Si", 0.8332, 0.0005, 0.0536], ["Si", 0.6673, 0.167, 0.054], ["Si", 0.834, 0.5007, 0.0541], ["Si", 0.0013, 0.834, 0.0544], ["Si", 0.0008, 0.3333, 0.0541], ["C", 0.1667, 0.5, 0.0677], ["C", 0.3333, 0.8333, 0.0677], ["C", 0.1667, 1.0, 0.0677], ["C", 0.3333, 0.3333, 0.0677], ["C", 0.5, 0.6667, 0.0677], ["C", 0.5, 0.1667, 0.0677], ["C", 0.6667, 0.5, 0.0677], ["C", 0.8333, 0.8333, 0.0677], ["C", 0.6667, 1.0, 0.0677], ["C", 0.8333, 0.3333, 0.0677], ["C", 0.0, 0.6667, 0.0677], ["C", 0.0, 0.1667, 0.0677], ["Si", 0.1667, 0.5, 0.1086], ["Si", 0.3333, 0.8333, 0.1086], ["Si", 0.1667, 1.0, 0.1086], ["Si", 0.3333, 0.3333, 0.1086], ["Si", 0.5, 0.6667, 0.1086], ["Si", 0.5, 0.1667, 0.1086], ["Si", 0.6667, 0.5, 0.1086], ["Si", 0.8333, 0.8333, 0.1086], ["Si", 0.6667, 1.0, 0.1086], ["Si", 0.8333, 0.3333, 0.1086], ["Si", 0.0, 0.6667, 0.1086], ["Si", 0.0, 0.1667, 0.1086], ["C", 0.1667, 0.6667, 0.1222], ["C", 0.3333, 0.0, 0.1222], ["C", 0.1667, 0.1667, 0.1222], ["C", 0.3333, 0.5, 0.1222], ["C", 0.5, 0.8333, 0.1222], ["C", 0.5, 0.3333, 0.1222], ["C", 0.6667, 0.6667, 0.1222], ["C", 0.8333, 0.0, 0.1222], ["C", 0.6667, 0.1667, 0.1222], ["C", 0.8333, 0.5, 0.1222], ["C", 0.0, 0.8333, 0.1222], ["C", 0.0, 0.3333, 0.1222], ["Si", 0.1667, 0.6667, 0.1628], ["Si", 0.3333, 0.0, 0.1628], ["Si", 0.1667, 0.1667, 0.1628], ["Si", 0.3333, 0.5, 0.1628], ["Si", 0.5, 0.8333, 0.1628], ["Si", 0.5, 0.3333, 0.1628], ["Si", 0.6667, 0.6667, 0.1628], ["Si", 0.8333, 0.0, 0.1628], ["Si", 0.6667, 0.1667, 0.1628], ["Si", 0.8333, 0.5, 0.1628], ["Si", 0.0, 0.8333, 0.1628], ["Si", 0.0, 0.3333, 0.1628], ["C", 1.0, 0.5, 0.1763], ["C", 0.1667, 0.8333, 0.1763], ["C", 0.0, 0.0, 0.1763], ["C", 0.1667, 0.3333, 0.1763], ["C", 0.3333, 0.6667, 0.1763], ["C", 0.3333, 0.1667, 0.1763], ["C", 0.5, 0.5, 0.1763], ["C", 0.6667, 0.8333, 0.1763], ["C", 0.5, 1.0, 0.1763], ["C", 0.6667, 0.3333, 0.1763], ["C", 0.8333, 0.6667, 0.1763], ["C", 0.8333, 0.1667, 0.1763], ["Si", 1.0, 0.5, 0.2171], ["Si", 0.1667, 0.8333, 0.2171], ["Si", 0.0, 0.0, 0.2171], ["Si", 0.1667, 0.3333, 0.2171], ["Si", 0.3333, 0.6667, 0.2171], ["Si", 0.3333, 0.1667, 0.2171], ["Si", 0.5, 0.5, 0.2171], ["Si", 0.6667, 0.8333, 0.2171], ["Si", 0.5, 1.0, 0.2171], ["Si", 0.6667, 0.3333, 0.2171], ["Si", 0.8333, 0.6667, 0.2171], ["Si", 0.8333, 0.1667, 0.2171], ["C", 0.1667, 0.6667, 0.2307], ["C", 0.3333, 0.0, 0.2307], ["C", 0.1667, 0.1667, 0.2307], ["C", 0.3333, 0.5, 0.2307], ["C", 0.5, 0.8333, 0.2307], ["C", 0.5, 0.3333, 0.2307], ["C", 0.6667, 0.6667, 0.2307], ["C", 0.8333, 0.0, 0.2307], ["C", 0.6667, 0.1667, 0.2307], ["C", 0.8333, 0.5, 0.2307], ["C", 0.0, 0.8333, 0.2307], ["C", 0.0, 0.3333, 0.2307], ["H", 0.1667, 0.6667, 0.2538], ["H", 0.3333, 0.0, 0.2538], ["H", 0.1667, 0.1667, 0.2538], ["H", 0.3333, 0.5, 0.2538], ["H", 0.5, 0.8333, 0.2538], ["H", 0.5, 0.3333, 0.2538], ["H", 0.6667, 0.6667, 0.2538], ["H", 0.8333, 0.0, 0.2538], ["H", 0.6667, 0.1667, 0.2538], ["H", 0.8333, 0.5, 0.2538], ["H", 0.0, 0.8333, 0.2538], ["H", 0.0, 0.3333, 0.2538], ["O", 0.2896, 0.8289, 0.6791], ["O", 0.6314, 0.7574, 0.871], ["O", 0.4548, 0.6303, 0.6734], ["O", 0.314, 0.6618, 0.967], ["Si", 0.3229, 0.7861, 0.9005], ["O", 0.6319, 0.3219, 0.6252], ["O", 0.1781, 0.1415, 0.9185], ["O", 0.6604, 0.7562, 0.7363], ["O", 0.7694, 0.4737, 0.669], ["O", 0.0854, 0.0435, 0.8089], ["O", 0.7162, 0.2487, 0.9183], ["Zn", 0.9786, 0.9792, 0.7741], ["Si", 0.1586, 0.4608, 0.7945], ["O", 0.6866, 0.6606, 0.9236], ["Si", 0.166, 0.4245, 0.7287], ["O", 0.1885, 0.2162, 0.6707], ["Si", 0.6887, 0.3707, 0.9317], ["Zn", 0.8204, 0.7716, 0.8771], ["O", 0.016, 0.6853, 0.6708], ["Si", 0.1733, 0.1589, 0.9523], ["O", 0.959, 0.6172, 0.8177], ["Si", 0.4839, 0.6557, 0.6395], ["O", 0.495, 0.1789, 0.8163], ["O", 0.3424, 0.2624, 0.8455], ["Si", 0.8447, 0.6806, 0.9314], ["O", 0.1833, 0.5487, 0.7072], ["O", 0.1751, 0.374, 0.8667], ["O", 0.8282, 0.0397, 0.764], ["O", 0.7288, 0.5055, 0.8512], ["O", 0.4732, 0.872, 0.7258], ["O", 0.6683, 0.5117, 0.7504], ["O", 0.4849, 0.5143, 0.6256], ["O", 0.023, 0.015, 0.6279], ["O", 0.9895, 0.3346, 0.7977], ["O", 0.027, 0.0193, 0.9657], ["O", 0.0272, 0.5185, 0.9657], ["O", 0.9274, 0.545, 0.7497], ["Si", 0.5889, 0.9161, 0.9432], ["Zn", 0.0585, 0.4572, 0.8867], ["O", 0.3505, 0.6983, 0.8746], ["O", 0.0976, 0.8039, 0.7218], ["Zn", 0.8061, 0.2436, 0.6956], ["O", 0.1367, 0.7781, 0.7756], ["O", 0.639, 0.6834, 0.79], ["Si", 0.4645, 0.6394, 0.8775], ["O", 0.7155, 0.1256, 0.8118], ["O", 0.9961, 0.2865, 0.7311], ["O", 0.5054, 0.9889, 0.6251], ["Zn", 0.6517, 0.7127, 0.8289], ["Zn", 0.354, 0.4121, 0.6801], ["O", 0.1371, 0.3345, 0.625], ["O", 0.1718, 0.304, 0.9648], ["O", 0.4913, 0.5013, 0.963], ["O", 0.6084, 0.1853, 0.6745], ["Zn", 0.2813, 0.0657, 0.8252], ["Si", 0.8249, 0.1911, 0.9289], ["Si", 0.1317, 0.7248, 0.81], ["Si", 0.8498, 0.6447, 0.6612], ["Si", 0.6202, 0.3323, 0.6595], ["Si", 0.2917, 0.3829, 0.843], ["Si", 0.166, 0.0894, 0.649], ["O", 0.6276, 0.798, 0.6269], ["O", 0.2976, 0.9162, 0.8944], ["O", 0.7147, 0.3144, 0.7244], ["Si", 0.9916, 0.3282, 0.6394], ["O", 0.9709, 0.2737, 0.9099], ["O", 0.3161, 0.1619, 0.9661], ["O", 0.8492, 0.2018, 0.9639], ["Si", 0.013, 0.7196, 0.7512], ["O", 0.8617, 0.3491, 0.8439], ["O", 0.8373, 0.6618, 0.6267], ["O", 0.5298, 0.9988, 0.9646], ["O", 0.4421, 0.5373, 0.849], ["Si", 0.6053, 0.162, 0.7946], ["Si", 0.1395, 0.8278, 0.6878], ["Si", 0.7563, 0.422, 0.7518], ["O", 0.8483, 0.1943, 0.6247], ["O", 0.3396, 0.6592, 0.6253], ["Si", 0.9829, 0.0132, 0.8372], ["O", 0.3434, 0.105, 0.7251], ["Zn", 0.7507, 0.8488, 0.7003], ["O", 0.493, 0.3429, 0.6763], ["O", 0.9493, 0.8042, 0.9091], ["O", 0.2045, 0.489, 0.7614], ["O", 0.862, 0.7013, 0.9657], ["Zn", 0.5198, 0.2489, 0.7116], ["O", 0.1501, 0.9712, 0.674], ["O", 0.0693, 0.036, 0.8673], ["O", 0.1751, 0.8277, 0.6247], ["O", 0.1963, 0.6135, 0.8095], ["O", 0.856, 0.8454, 0.8376], ["O", 0.6404, 0.8284, 0.9646], ["Zn", 0.2053, 0.1573, 0.7122], ["O", 0.7982, 0.0483, 0.7073], ["Zn", 0.1499, 0.9591, 0.8974], ["O", 0.3066, 0.1454, 0.6271], ["Zn", 0.3832, 0.9699, 0.7417], ["O", 0.8321, 0.5252, 0.925], ["Si", 0.877, 0.2359, 0.8226], ["O", 0.928, 0.1324, 0.8385], ["O", 0.9987, 0.5823, 0.8726], ["Si", 0.9146, 0.1108, 0.7339], ["Zn", 0.5519, 0.3443, 0.8411], ["O", 0.8039, 0.741, 0.6787], ["O", 0.0297, 0.0526, 0.7339], ["O", 0.7309, 0.018, 0.9237], ["O", 0.666, 0.3435, 0.9658], ["Si", 0.1719, 0.6593, 0.9533], ["Si", 0.8871, 0.516, 0.8464], ["O", 0.5255, 0.0316, 0.7721], ["Zn", 0.0856, 0.1997, 0.8902], ["O", 0.8916, 0.767, 0.7608], ["Si", 0.5303, 0.5163, 0.929], ["O", 0.2488, 0.3949, 0.8103], ["O", 0.1831, 0.653, 0.9188], ["Zn", 0.6227, 0.9202, 0.7532], ["O", 0.1711, 0.8051, 0.9649], ["O", 0.4636, 0.8246, 0.9206], ["O", 0.9734, 0.3295, 0.6726], ["O", 0.2766, 0.3672, 0.7198], ["O", 0.7075, 0.3252, 0.7807], ["O", 0.0105, 0.485, 0.6252], ["Si", 0.7046, 0.6744, 0.7599], ["O", 0.4265, 0.5392, 0.9068], ["Zn", 0.3678, 0.7089, 0.7039], ["Zn", 0.1686, 0.6702, 0.6449], ["Zn", 0.4498, 0.9986, 0.6616], ["O", 0.5489, 0.3782, 0.9195], ["O", 0.217, 0.8668, 0.8286]]}, "definitions": "The barrier for holes is the channel's valence edge less the insulator's, and that for electrons is the insulator's conduction edge less the channel's. By our own rule, the glass's valence edge passes over one filled level for every 20 anions, which in oxides usually puts it 0.2 to 0.7 eV under the highest, and with nitrogen can put it further. Its conduction edge passes over up to as many empty levels that are spread over fewer than ten atoms.", "run_times": ["r²SCAN and HSE06 on the channel's crystal (8 atoms): 8 s on 16 vCPUs (Intel Xeon).", "melt, quench and vibrations of the glass with PET-MAD, 6 runs (122 atoms): 2,697 to 2,878 s each on 4 vCPUs (AMD EPYC).", "r²SCAN relaxation of the glass in the DFT code, 6 runs (122 atoms): 126 to 571 s each on 16 vCPUs (AMD EPYC).", "levels of the glass in the DFT code, once with HSE06 and twice with dielectric-dependent PBE0, 6 runs (122 atoms): 327 to 567 s each on 16 vCPUs (AMD EPYC, Intel Xeon).", "melt and quench of the insulator on the channel with PET-MAD, 10 runs (297 atoms): 1,307 to 3,585 s each on 16 vCPUs (AMD EPYC).", "r²SCAN relaxation of the stack in the DFT code, 10 runs (393 atoms): 208 to 593 s each on 16 vCPUs (Intel Xeon)."]}